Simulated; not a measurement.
{"formula": "CaRuO3", "space_group": "R-3", "property": "refractive index and optical absorption", "method": {"name": "r²SCAN by independent particles, moved to HSE06's gap, without excitons, local fields, phonons or spin–orbit coupling", "program": "dft", "known_error": "We have no test on magnets, and in our tests on 54 other crystals with direct gaps over 1.2 eV, it missed the refractive index measured below the gap by 3% on average."}, "notes": ["The onsets share the error of HSE06's gap. In our one test on a magnet of a 4d or 5d metal HSE06's gap was about 2 eV wider than the measured one, and in 44 magnetic insulators of 3d metals it missed by 0.7 eV on average.", "Coordinates of k are in the reciprocal axes of the conventional cell.", "The remaining notes are on the crystal's structure and ground state.", "r²SCAN can choose the wrong magnetic order, or give one to a crystal that really has none."], "caution": "Some of these results are doubtful; see the notes after them.", "structure": {"cell": {"a": 5.417, "c": 14.753}, "sites": [["Ca", "6c", 0, 0, 0.1364], ["Ru", "6c", 0, 0, 0.3383], ["O", "18f", 0.013, 0.3907, 0.9262]], "relaxed_in": "r²SCAN", "starting_structure": "a calculated one from the Open Quantum Materials Database"}, "values": {"refractive_index_at_long_wavelengths": 2.37, "electronic_permittivity": 5.63, "refractive_index_at_589_nm": 2.7, "refractive_index_at_589_nm_by_polarisation": {"across c": 2.79, "along c": 2.51}, "birefringence_at_long_wavelengths": 0.248, "birefringence_at_589_nm": 0.28, "abbe_number": null, "onset_of_direct_absorption_at_1_per_μm_eV": 2.18, "onset_above_band_gap_eV": 0.01, "onset_of_direct_absorption_at_10_per_μm_eV": 2.39, "direct_absorption_at_589_nm_per_μm": 0, "efficiency_of_an_ideal_solar_cell_0.5_μm_thick_by_direct_absorption_percent": 14.7}, "ground_state": {"method": "r²SCAN", "program": "dft", "energy_above_hull_meV_per_atom": 89, "magnetic_order": "antiferromagnetic", "kind_of_order_is_decided_in_this_method": false}, "notes_on_the_results": {"notes": ["Every transition is moved up by 1.54 eV, which makes the least direct gap 2.18 eV, as in HSE06. That is also its band gap, to within 0.02 eV.", "The transition across r²SCAN's least direct gap, at the zone-boundary point k = (0, 0, 1.5), is forbidden or nearly so: its Kane energy 2|p|²/m is under 0.01 eV. No transition at that point up to 3.0 eV higher has a mean Kane energy of 1 eV.", "Up to 9 eV, the mean ε₂, smoothed by 0.1 eV, has peaks of 2.2 at 2.4 eV, 9.9 at 3.4 eV, 4.4 at 5.4 eV and 10 at 8.0 eV.", "The mean index doesn't rise from 656 nm to 486, where it is 2.57 and 2.37, so it has no Abbe number.", "Sunlight (AM1.5G) offers 11.2 mA/cm² above the band gap of 2.17 eV, of which a film 500 nm thick on a mirror, with no reflection at its front, absorbs 8.6. With only the radiative loss of a perfect absorber with that gap, a film's efficiency would be 14.7%. That is as uncertain as the absorption near the edge.", "The shift exceeds the gap that it corrects, so the strength of the absorption near the edge is uncertain. Where that absorption is strong, the index is uncertain too, even at long wavelengths. In a magnet one shift for all transitions is crude, and those within an ion's own shell, which colour many such crystals, are missing.", "The remaining notes are on the crystal's structure and ground state.", "The crystal lies 89 meV per atom above another structure of this formula, a measured one (COD 1533864) in space group Pnma.", "The magnetic order is undecided, since the states that were compared may fill their orbitals differently.", "Without a U, the gap in r²SCAN of a compound with moments on an open d shell can be several times too narrow.", "The ground state leaves out spin–orbit coupling, which is strong on Ru, and can change or remove the moments, and with them the order and any gap."]}, "run_times": {"this_property": ["HSE06 single point with band energies (10 atoms, 4×4×4 k-mesh, bands at 3 k-points, spin-polarised): 42 s on 16 vCPUs (AMD EPYC).", "r²SCAN single point with independent-particle optics (10 atoms, 7×7×7 k-mesh, 93 bands, k·p interpolation between the k-points, spin-polarised): 33 s on 16 vCPUs (AMD EPYC).", "r²SCAN single point with independent-particle optics (10 atoms, 7×7×7 k-mesh, 1 k-point for the optics, 34 empty bands, spin-polarised): 22 s on 16 vCPUs (AMD EPYC).", "Together these used 26 vCPU-minutes."]}}